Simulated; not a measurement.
{"formula": "YGa4Al", "space_group": "Pmma", "property": "orbital make-up of the electronic states", "method": {"name": "r²SCAN, with Löwdin's projections of the states", "program": "our DFT code", "known_error": "In our tests on 61 crystals, our DFT code and VASP agreed within 0.05 eV on a centre and 1 point on a share nine times in ten, but another choice of orbitals often changes a share by 10 to 60% of itself, and typically moves a centre by 0.1 eV, or by 0.3 for an early metal's d and 0.7 for a metal's p."}, "notes": ["Our DFT code projects the states on free atoms' orbitals, made orthogonal by Löwdin's method, and our own script averages over energy, so counts and shares are approximate.", "A shell's centre is the mean energy of the middle 80% of its filled states, over all its element's atoms, and its marks are the means around their 10% and 90% points. Its count includes its share of the bonds, so a formally empty shell has one too.", "Energies are from the Fermi level, and states are counted down to −17 eV. A shell may have gaps between its marks, so its centre is a mean and needn't be a level. Weight in a distant band can pull a mark far out, and the centre too.", "Densities of states are of both spins, and are converged to about 5%, except beside narrow peaks and in dips. Those at the Fermi level are averaged over about 0.1 eV, so beside a steep edge they take in its tail.", "The rest of the states lies in shells that aren't named, such as most elements' outer s, or in no orbital, as between the atoms. Most metals' empty p shells aren't projected on, so their neighbours' counts and shares take in part of that weight.", "The d shell of Y is wide enough to take in part of the neighbours' states, so its weight in the filled states and at the Fermi level can be too high."], "values": {"filled_shells": {"Y 4d": {"electrons_per_atom": 2.4, "centre_eV": -2.61, "lower_mark_eV": -6.7, "upper_mark_eV": -0.5}, "Ga 4s": {"electrons_per_atom": 1.1, "centre_eV": -5.9, "lower_mark_eV": -9.7, "upper_mark_eV": -1.7}, "Ga 4p": {"electrons_per_atom": 1.9, "centre_eV": -3.56, "lower_mark_eV": -8.4, "upper_mark_eV": -0.7}, "Al 3p": {"electrons_per_atom": 1.8, "centre_eV": -4.63, "lower_mark_eV": -9.3, "upper_mark_eV": -1.0}}, "states_at_the_fermi_level_per_eV_per_atom": 0.33, "mean_states_per_eV_per_atom_in_ranges_from_the_fermi_level": {"−1.5 to 0 eV": 0.41, "−0.3 to 0 eV": 0.35, "0 to 0.3 eV": 0.32, "0 to 1.5 eV": 0.37}, "shares_at_the_fermi_level_percent": {"Ga 4p": 46, "Y 4d": 23, "Ga 4s": 15, "Al 3p": 8, "the rest": 8}, "states_at_the_fermi_level_per_eV_per_atom_of_its_element": {"Y 4d": 0.45, "Ga 4s": 0.072, "Ga 4p": 0.22, "Al 3p": 0.16}}, "structure": {"cell": {"a": 6.132, "b": 4.112, "c": 8.807}, "sites": [["Y", "2e", 0.25, 0, 0.1673], ["Ga", "2b", 0, 0.5, 0], ["Ga", "2e", 0.25, 0, 0.8246], ["Ga", "4j", 0.0123, 0.5, 0.6546], ["Al", "2e", 0.25, 0, 0.5178]], "relaxed_in": "r²SCAN", "starting_structure": "a calculated one from the Alexandria database"}, "ground_state": {"method": "r²SCAN", "program": "our DFT code", "energy_above_hull_meV_per_atom": 100, "magnetic_order": "none"}, "notes_on_the_results": {"notes": ["Within 1.5 eV of the Fermi level the density of states, per eV and atom and averaged over about 0.1 eV, is highest (0.49) at −1.30 eV. Within 1.5 eV of the Fermi level it is lowest (0.31) at +0.05 eV."]}, "run_times": {"this_property": ["Our DFT code, r²SCAN single point with density of states (12 atoms, 216 k-points, 1,408-point k-mesh for the density of states): 30 s on 16 vCPUs (AMD EPYC)."]}}